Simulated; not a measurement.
{"formula": "C6H16In2N2Se5", "space_group": "C2/c", "property": "Bader charges", "method": {"name": "r²SCAN+rVV10, with Bader's analysis of the density", "program": "our DFT code", "known_error": "In our tests on over 100 crystals, our DFT code's and VASP's mean charges of an element differed by 0.01 e in the median, and by about 0.3 e at most, in perchlorates, where our DFT code's match a calculation with all the electrons."}, "notes": ["Sites are numbered by element in the order of the structure's list, and are given only where an element's atoms differ by 0.05 e or more.", "A Bader charge is not an oxidation state: in a salt it's usually smaller, and in an alloy it also counts how the atoms share the space.", "Our own script averages the atoms' charges, and gives any maximum of the density on a bond between two like atoms of a non-metal or metalloid to those atoms.", "The remaining notes are on the crystal's structure and ground state.", "The gap in r²SCAN+rVV10 is typically 20 to 30% too narrow, by our tests."], "structure": {"cell": {"a": 11.865, "b": 11.203, "c": 12.652, "beta": 109.02}, "sites": [["N", "8f", 0.2403, 0.1014, 0.315], ["H", "8f", 0.0863, 0.2002, 0.4039], ["H", "8f", 0.0941, 0.4052, 0.479], ["H", "8f", 0.1146, 0.3043, 0.311], ["H", "8f", 0.1701, 0.2424, 0.6173], ["H", "8f", 0.1822, 0.4386, 0.6872], ["H", "8f", 0.1852, 0.0376, 0.331], ["H", "8f", 0.1987, 0.1382, 0.2366], ["H", "8f", 0.2381, 0.4268, 0.4702], ["In", "8f", 0.1187, 0.2502, 0.895], ["C", "8f", 0.1523, 0.2636, 0.3935], ["C", "8f", 0.1769, 0.3593, 0.4836], ["C", "8f", 0.2333, 0.3031, 0.5981], ["Se", "4e", 0, 0.5929, 0.25], ["Se", "8f", 0.0011, 0.0505, 0.6557], ["Se", "8f", 0.166, 0.3, 0.1045]], "relaxed_in": "r²SCAN+rVV10", "starting_structure": "a measured one from the Crystallography Open Database"}, "values": {"mean_charges_e": {"N": -1.13, "H": 0.19, "In": 1.11, "C": 0.1, "Se": -0.73}, "charges_of_unlike_sites_e": {"H1": 0.03, "H2": 0.03, "H3": 0.04, "H4": 0.05, "H5": 0.46, "H6": 0.46, "H7": 0.46, "H8": 0.01, "C1": 0.0, "C2": 0.01, "C3": 0.3, "Se1": -0.86, "Se2": -0.5, "Se3": -0.89}, "mean_basin_volumes_Å3": {"N": 12.2, "H": 5.6, "In": 20.7, "C": 7.8, "Se": 38.7}}, "ground_state": {"method": "r²SCAN+rVV10", "program": "our DFT code", "energy_above_hull_meV_per_atom": 19, "magnetic_order": "none"}, "run_times": {"this_property": ["Our DFT code, r²SCAN+rVV10 single point with Bader charges (62 atoms, 48 k-points): 47 s on 16 vCPUs (AMD EPYC)."]}}